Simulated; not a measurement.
{"material": "amorphous SiO₂/largely crystalline HfO₂ with an oxide layer of 75% Ca and 25% Sn", "family": "dipole layers between amorphous silica and largely crystalline hafnia", "design": {"dopant": "Sn", "codopant": "Ca", "share": 75}, "added_cations_1e14_per_cm2": {"Ca": 5.44, "Sn": 1.81}, "method": "Learned potentials made this structure. NEP89 quenched the two films, and PET-MAD relaxed them, and then, with every mass set to 25 u, melted the middle of the stack at 5000 K, held it at 3200 K for 4.5 ps, cooled it to 1400 K in 9 ps and then to 100 K, and relaxed it. r²SCAN at 500 eV (PAW, Γ point, dipole correction) then relaxed it for up to 12 steps, towards 0.12 eV/Å. Atoms tagged 0 stayed where the potentials put them, and those tagged 2 moved as one body. The undoped stacks' and crystalline oxides' values were calculated beforehand in the DFT code, with the same PAW files. A threshold shift is the vacuum step of a blank, which is the same stack with a layer of HfO₂, less this stack's.", "check_against_measurements": "This method missed its check: for six elements, differences between mean shifts were 0.32 V off, where 0.25 was allowed and predicting no change gives 0.44. That supports a large change's direction, and not its size. The other quantities are unchecked. No measured shift was compared for Ca. No measured shift was compared for Sn.", "limits": "There is no silicon channel, gate metal or fixed charge, and the layer was put at the interface by hand. The potentials have no explicit long-range electrostatics. PET-MAD's energies favour large dipoles more than r²SCAN's do, so it probably exaggerates differences between layers. The slab's free faces can set its gap. The melt's height is fixed by an assumed volume for each oxide, which the added thickness mostly repeats.", "note": "This is one small glass. Its step scatters from glass to glass by 0.6 to 1.2 V, depending on the layer, so only the mean of many is a prediction. A state's shares are as the DFT code divides it among the atoms, and another division would give other shares.", "zero_of_the_shifts": "The blank only adds HfO₂ to HfO₂, which should shift nothing, yet its vacuum step lies 0.26 ± 0.05 V from that of the stack with no layer, for an unknown cause. So the zero of these shifts is unsure by about that much, and those from the blank were mostly more negative than the measured ones.", "threshold_shift_of_all_cells_V": {"mean": -0.666, "standard_error": 0.08, "cells": 123, "mean_from_the_stack_with_no_layer": -0.394}, "r2SCAN": {"vacuum_step_hafnia_less_silica_eV": -1.003, "slab_gap_eV": 3.692, "highest_filled_state_shares": {"O": 0.94, "Si": 0.0, "Hf": 0.04, "Ca": 0.02, "Sn": 0.0}, "lowest_empty_state_shares": {"O": 0.51, "Si": 0.0, "Hf": 0.26, "Ca": 0.03, "Sn": 0.2}, "threshold_shift_V": 0.206, "largest_force_left_eV_per_angstrom": 0.067, "dopants": {"Ca": {"effective_coordination_number": 4.96, "oxygen_bond_angstrom": 2.369, "share_of_its_oxygens_on_Si": 0.35, "share_of_its_oxygens_on_Hf": 0.65}, "Sn": {"effective_coordination_number": 5.8, "oxygen_bond_angstrom": 2.073, "share_of_its_oxygens_on_Si": 0.17, "share_of_its_oxygens_on_Hf": 0.83}}, "Si_O_Si_bridges": 45, "oxygens_on_one_Si": 6, "O_O_bonds": 0}, "structure_from_the_learned_potentials": {"cell_angstrom": [10.5, 10.5, 29.0], "elements": "O Si O O Si O O O Si O O O Si Si O O Si O O Si Si Si O O O O O O O Si Si O O Si O Si Si O Si O O O O O O O Si O O Si O Si O Si O Si O O O Si O O O Si O O Si Si O O O O O O Hf O O Hf O Hf O Hf O O Hf O O O O O O Hf O O Hf Hf O O Hf O Hf O O O O O O Hf Hf Hf O Hf O Hf Hf O Hf O O O O Hf O O O Hf Hf O O Hf O O O Hf O O Hf O O O Hf O O O O O Ca O Ca O O O Ca Sn O O O Sn O Ca Ca Ca", "tags": "111010011110011110000000011011011100110100001000111110100110100100001011222122221211212122112121111122112111112221121122112212211222121112221221111111111111111111", "positions_angstrom": [[0.705, 8.611, 12.41], [9.76, 9.385, 12.268], [5.969, 6.164, 9.239], [5.727, 4.44, 7.467], [4.152, 8.221, 11.815], [9.86, 3.636, 6.067], [4.069, 10.345, 7.806], [7.864, 7.5, 10.612], [0.395, 3.458, 10.866], [6.976, 3.927, 9.867], [3.093, 7.042, 12.268], [3.89, 1.062, 5.463], [5.192, 7.603, 6.251], [5.623, 2.082, 11.148], [1.038, 4.423, 9.765], [3.219, 5.779, 9.31], [1.6, 5.886, 9.372], [2.062, 2.992, 5.816], [9.553, 6.292, 6.225], [6.739, 4.906, 8.624], [4.602, 10.347, 6.26], [10.162, 10.208, 6.693], [0.714, 2.523, 8.003], [4.682, 3.587, 5.379], [3.867, 2.398, 7.722], [8.678, 8.319, 12.92], [2.556, 1.461, 12.686], [0.279, 1.008, 5.896], [8.793, 2.084, 9.159], [8.508, 8.618, 9.58], [3.622, 2.554, 6.102], [1.151, 6.859, 10.588], [4.85, 3.29, 11.853], [8.241, 6.954, 12.11], [6.201, 0.14, 6.428], [4.479, 6.776, 9.095], [1.476, 7.231, 12.146], [0.559, 1.886, 10.454], [4.22, 1.172, 8.747], [3.168, 0.966, 9.999], [7.399, 4.626, 5.491], [4.439, 8.884, 5.553], [8.222, 4.952, 7.938], [5.248, 6.187, 5.456], [5.547, 1.664, 9.535], [1.017, 6.368, 7.932], [5.783, 4.693, 5.874], [9.318, 7.638, 8.56], [9.962, 4.226, 14.365], [10.48, 5.054, 13.141], [3.174, 9.506, 11.783], [3.347, 0.602, 11.608], [9.746, 0.169, 13.209], [8.778, 4.847, 6.391], [7.124, 6.144, 12.912], [7.301, 9.563, 6.93], [8.658, 9.953, 6.152], [1.166, 6.154, 13.366], [3.656, 3.22, 15.315], [10.303, 7.266, 7.316], [7.244, 1.998, 11.435], [10.142, 0.188, 8.247], [4.367, 7.405, 7.621], [8.084, 2.877, 10.377], [7.586, 9.566, 8.533], [0.325, 8.695, 6.662], [10.347, 1.604, 9.014], [0.586, 2.57, 6.388], [9.304, 3.64, 11.102], [6.732, 8.081, 6.528], [9.358, 9.547, 10.657], [4.5, 7.907, 10.255], [8.719, 9.455, 21.607], [5.22, 6.732, 21.806], [1.721, 8.207, 23.192], [6.86, 8.093, 19.368], [3.462, 1.811, 23.616], [10.467, 0.37, 22.086], [5.213, 4.203, 21.609], [10.467, 5.619, 22.093], [6.828, 0.655, 16.182], [5.222, 8.206, 23.196], [0.186, 2.904, 19.125], [8.685, 10.471, 17.919], [6.968, 0.368, 22.093], [8.862, 7.751, 17.854], [6.966, 1.808, 23.621], [6.926, 2.823, 19.754], [10.47, 9.502, 23.559], [1.718, 6.732, 21.804], [6.784, 8.573, 15.287], [8.708, 3.914, 19.439], [1.716, 1.483, 21.8], [6.456, 3.308, 14.953], [8.714, 2.955, 23.197], [3.405, 6.764, 18.373], [3.436, 0.054, 20.02], [5.303, 8.25, 12.909], [6.943, 1.369, 18.196], [6.885, 5.884, 16.071], [1.714, 2.954, 23.193], [6.973, 9.502, 23.569], [3.486, 8.048, 19.848], [10.466, 8.113, 19.83], [3.469, 7.062, 23.616], [4.846, 8.115, 17.605], [3.384, 2.962, 19.138], [5.194, 3.956, 19.399], [10.306, 1.234, 17.932], [5.185, 4.281, 15.986], [10.466, 1.807, 23.617], [3.468, 5.619, 22.091], [8.719, 6.733, 21.805], [5.434, 9.696, 16.291], [1.794, 4.058, 19.533], [8.717, 1.485, 21.804], [0.045, 6.696, 18.442], [10.392, 0.133, 19.923], [3.472, 9.504, 23.567], [10.471, 7.06, 23.62], [1.604, 0.33, 17.934], [8.682, 9.184, 19.482], [5.225, 9.453, 21.611], [5.218, 1.481, 21.807], [7.034, 5.351, 19.746], [8.721, 8.206, 23.194], [6.967, 5.618, 22.094], [8.873, 5.254, 17.9], [10.432, 5.35, 19.987], [3.467, 0.369, 22.09], [6.957, 4.25, 23.57], [1.724, 9.454, 21.606], [3.504, 5.394, 19.985], [5.214, 2.956, 23.195], [1.746, 5.408, 18.024], [10.258, 1.342, 15.958], [5.11, 9.288, 19.534], [8.708, 4.205, 21.612], [6.972, 7.058, 23.621], [1.714, 4.203, 21.61], [7.162, 6.528, 18.008], [10.46, 4.25, 23.566], [3.463, 4.254, 23.567], [5.187, 0.188, 18.082], [5.053, 5.44, 17.927], [1.695, 7.926, 17.982], [8.41, 3.898, 15.855], [0.962, 3.883, 12.332], [4.938, 1.729, 14.1], [9.524, 5.938, 12.156], [5.56, 2.893, 17.623], [4.989, 0.762, 11.92], [3.434, 1.556, 17.249], [6.088, 6.985, 14.343], [8.558, 2.602, 17.827], [4.558, 5.783, 14.661], [4.046, 0.154, 15.446], [1.714, 9.475, 19.482], [6.994, 0.096, 19.932], [8.66, 10.171, 15.321], [0.68, 1.79, 13.911], [3.437, 4.549, 13.086]]}, "structure_after_r2SCAN": {"cell_angstrom": [10.5, 10.5, 29.0], "elements": "O Si O O Si O O O Si O O O Si Si O O Si O O Si Si Si O O O O O O O Si Si O O Si O Si Si O Si O O O O O O O Si O O Si O Si O Si O Si O O O Si O O O Si O O Si Si O O O O O O Hf O O Hf O Hf O Hf O O Hf O O O O O O Hf O O Hf Hf O O Hf O Hf O O O O O O Hf Hf Hf O Hf O Hf Hf O Hf O O O O Hf O O O Hf Hf O O Hf O O O Hf O O Hf O O O Hf O O O O O Ca O Ca O O O Ca Sn O O O Sn O Ca Ca Ca", "tags": "111010011110011110000000011011011100110100001000111110100110100100001011222122221211212122112121111122112111112221121122112212211222121112221221111111111111111111", "positions_angstrom": [[0.646, 8.698, 12.384], [9.699, 9.449, 12.225], [5.953, 6.144, 9.262], [5.727, 4.44, 7.467], [4.054, 8.326, 11.696], [9.86, 3.636, 6.067], [4.069, 10.345, 7.806], [7.792, 7.554, 10.57], [0.359, 3.484, 10.855], [6.96, 3.899, 9.844], [3.019, 7.139, 12.157], [3.89, 1.062, 5.463], [5.192, 7.603, 6.251], [5.596, 2.079, 11.104], [1.02, 4.448, 9.764], [3.205, 5.801, 9.351], [1.582, 5.912, 9.377], [2.062, 2.992, 5.816], [9.553, 6.292, 6.225], [6.739, 4.906, 8.624], [4.602, 10.347, 6.26], [10.162, 10.208, 6.693], [0.714, 2.523, 8.003], [4.682, 3.587, 5.379], [3.867, 2.398, 7.722], [8.609, 8.386, 12.883], [2.47, 1.562, 12.583], [0.279, 1.008, 5.896], [8.789, 2.072, 9.168], [8.499, 8.631, 9.557], [3.622, 2.554, 6.102], [1.076, 6.912, 10.545], [4.792, 3.313, 11.712], [8.164, 7.025, 12.067], [6.201, 0.14, 6.428], [4.479, 6.776, 9.095], [1.406, 7.324, 12.09], [0.543, 1.913, 10.456], [4.22, 1.172, 8.747], [3.118, 1.055, 9.942], [7.399, 4.626, 5.491], [4.439, 8.884, 5.553], [8.222, 4.952, 7.938], [5.248, 6.187, 5.456], [5.572, 1.599, 9.511], [1.017, 6.368, 7.932], [5.783, 4.693, 5.874], [9.318, 7.638, 8.56], [9.834, 4.377, 14.306], [10.402, 5.155, 13.082], [3.053, 9.586, 11.638], [3.264, 0.68, 11.538], [9.64, 0.266, 13.103], [8.778, 4.847, 6.391], [7.026, 6.233, 12.851], [7.301, 9.563, 6.93], [8.658, 9.953, 6.152], [1.089, 6.249, 13.299], [3.275, 3.39, 14.998], [10.303, 7.266, 7.316], [7.208, 1.997, 11.44], [10.142, 0.188, 8.247], [4.367, 7.405, 7.621], [8.063, 2.862, 10.379], [7.586, 9.566, 8.533], [0.325, 8.695, 6.662], [10.347, 1.604, 9.014], [0.586, 2.57, 6.388], [9.269, 3.646, 11.104], [6.732, 8.081, 6.528], [9.344, 9.57, 10.612], [4.487, 7.975, 10.177], [8.23, 9.652, 21.268], [4.731, 6.929, 21.467], [1.232, 8.403, 22.852], [6.385, 8.289, 19.073], [2.973, 2.007, 23.276], [9.978, 0.567, 21.746], [4.724, 4.4, 21.27], [9.978, 5.816, 21.753], [6.316, 0.836, 15.809], [4.733, 8.402, 22.857], [-0.308, 3.109, 18.826], [8.205, 10.661, 17.568], [6.479, 0.565, 21.754], [8.387, 7.943, 17.566], [6.477, 2.005, 23.282], [6.439, 3.012, 19.43], [9.981, 9.698, 23.22], [1.229, 6.928, 21.465], [6.469, 8.668, 15.197], [8.227, 4.106, 19.124], [1.228, 1.679, 21.46], [6.094, 3.489, 14.731], [8.225, 3.152, 22.857], [2.917, 6.936, 18.035], [2.953, 0.24, 19.66], [5.2, 8.411, 12.79], [6.462, 1.554, 17.868], [6.515, 5.985, 15.833], [1.225, 3.151, 22.854], [6.484, 9.698, 23.23], [2.998, 8.22, 19.515], [10.009, 8.315, 19.491], [2.981, 7.259, 23.276], [4.386, 8.248, 17.293], [2.883, 3.151, 18.834], [4.698, 4.132, 19.094], [9.823, 1.437, 17.646], [4.785, 4.442, 15.731], [9.978, 2.004, 23.278], [2.979, 5.816, 21.751], [8.23, 6.929, 21.466], [4.986, 9.814, 15.987], [1.302, 4.263, 19.201], [8.228, 1.682, 21.464], [-0.426, 6.885, 18.108], [9.895, 0.328, 19.587], [2.983, 9.701, 23.228], [9.982, 7.256, 23.281], [1.115, 0.505, 17.612], [8.207, 9.384, 19.151], [4.736, 9.649, 21.271], [4.729, 1.678, 21.468], [6.55, 5.544, 19.434], [8.232, 8.402, 22.854], [6.478, 5.814, 21.755], [8.42, 5.445, 17.607], [9.968, 5.558, 19.66], [2.978, 0.565, 21.75], [6.469, 4.447, 23.231], [1.235, 9.65, 21.267], [3.008, 5.584, 19.648], [4.725, 3.153, 22.856], [1.261, 5.589, 17.674], [9.822, 1.57, 15.695], [4.627, 9.442, 19.216], [8.22, 4.401, 21.273], [6.483, 7.255, 23.282], [1.226, 4.4, 21.271], [6.704, 6.728, 17.727], [9.971, 4.447, 23.227], [2.974, 4.45, 23.228], [4.742, 0.318, 17.748], [4.577, 5.598, 17.611], [1.227, 8.114, 17.646], [8.074, 4.07, 15.555], [0.896, 3.964, 12.315], [4.688, 1.843, 13.987], [9.441, 6.006, 12.074], [5.04, 3.025, 17.335], [4.905, 0.791, 11.882], [2.99, 1.679, 17.016], [5.864, 7.088, 14.173], [8.071, 2.787, 17.518], [4.269, 5.942, 14.385], [3.568, 0.252, 15.172], [1.234, 9.649, 19.145], [6.526, 0.296, 19.595], [8.252, 10.372, 15.058], [0.586, 1.868, 13.848], [3.289, 4.592, 12.84]]}, "run_times": ["melt and quench of 2 cells with the learned potential PET-MAD, 64 runs (162 atoms): 1,901 to 6,134 s each on 4 vCPUs (AMD EPYC, Intel Xeon).", "r²SCAN relaxation, 128 runs (162 atoms): 123 to 1,045 s each on 16 vCPUs (AMD EPYC, Intel Xeon).", "HSE06 single point, 4 runs (162 atoms): 644 to 1,051 s each on 16 vCPUs (Intel Xeon)."]}